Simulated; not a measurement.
{"formula": "MnPtSnO6", "space_group": "P4_2nm", "property": "effective masses", "method": {"name": "r²SCAN+U without spin–orbit coupling or phonons, as the bare bands' conductivity masses, averaged over each edge's carriers at 300 K", "program": "The DFT code and BoltzTraP2 26.3.1"}, "notes": ["A carrier's mass is the harmonic mean over directions.", "The distance to the next band is the least at one k-point, among the states within 0.1 eV of the edge.", "The masses are averaged over magnetic domains.", "The moments are held in their order, which a real crystal may have lost at 300 K. Another order, even of nearly the same energy, can halve or double a heavy mass.", "These masses can depend strongly on the U, and with the same U two codes differed by a quarter in one of our tests. Real carriers in such a crystal may hop as small polarons, which are left out.", "The remaining notes are on the crystal's structure and ground state.", "In our tests on oxides, the gap in r²SCAN with a U missed measured ones by 0.5 eV on average, and was about as often too wide as too narrow.", "r²SCAN+U can choose the wrong magnetic order, or give one to a crystal that really has none."], "caution": "Some of these results are doubtful; see the notes after them.", "values": {"electron_mass_mₑ": 1.3, "electron_masses_by_direction_mₑ": {"in the ab plane": 1.4, "along c": 1.1}, "electron_density_of_states_mass_mₑ": 1.9, "effective_density_of_conduction_states_at_300_K_per_cm3": 6.6e+19, "distance_to_the_next_conduction_band_of_its_spin_eV": 0.17, "hole_mass_mₑ": 5.2, "hole_masses_by_direction_mₑ": {"in the ab plane": 3.7, "along c": 39}, "hole_density_of_states_mass_mₑ": 7.0, "effective_density_of_valence_states_at_300_K_per_cm3": 4.6e+20, "distance_to_the_next_valence_band_of_its_spin_eV": 0.0}, "structure": {"cell": {"a": 4.567, "c": 9.283}, "sites": [["Mn", "2a", 0, 0, 0], ["Pt", "2a", 0, 0, 0.3345], ["Sn", "2a", 0, 0, 0.6676], ["O", "4c", 0.1839, 0.1839, 0.1597], ["O", "4c", 0.1915, 0.1915, 0.8413], ["O", "4c", 0.202, 0.202, 0.4993]], "relaxed_in": "r²SCAN+U (U = 1.7 eV on Mn)", "starting_structure": "a calculated one from the Alexandria database"}, "ground_state": {"method": "r²SCAN+U", "program": "dft", "energy_above_hull_meV_per_atom": 44, "magnetic_order": "antiferromagnetic"}, "notes_on_the_results": {"notes": ["The gap of these bands, 0.67 eV, is well under HSE06's, 1.91, but HSE06 can overstate the gaps of such compounds, so either may be the nearer.", "The magnetic cell is twice as large as the crystal's primitive cell. That folds the bands, so the next band can be the same one, brought from another wavevector."], "on_the_method": {"known_error": "We have no test on magnets or on bands as narrow as its holes', whose masses depend strongly on the functional and the U, and whose real carriers often hop as small polarons."}}, "run_times": {"this_property": ["r²SCAN+U single point with band energies, 6 runs (36 atoms, 96 k-points, spin-polarised): from 53 s (bands at 1 k-point) to 4.9 min (bands at 320 k-points) on 16 vCPUs (AMD EPYC), summing to 20 min.", "BoltzTraP2, band interpolation and Boltzmann transport (36 atoms, 16 bands, 547 irreducible k-points): 9 s on 4 vCPUs (AMD EPYC).", "Together these used 5.3 vCPU-hours."]}}